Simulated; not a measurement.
{"formula": "Mg2SiO4", "space_group": "Fd-3m", "property": "Seebeck coefficient against doping and temperature", "of": {"carriers": "electrons"}, "method": {"name": "Boltzmann equation at a constant relaxation time, on HSE06's bands with spin–orbit coupling, as our own script fitted them to its levels and r²SCAN's", "program": "The DFT code and BoltzTraP2 26.3.1"}, "notes": ["BoltzTraP2 interpolated the bands from 87 k-points that symmetry leaves distinct, and misses further points near the edges by about 1 meV.", "Each mass is that of one parabolic band with as many electrons and the same conductivity or Seebeck coefficient.", "While one sign of carrier conducts, the coefficient depends on how the relaxation time changes with energy, and not on its length. The second set of values has scattering in proportion to the density of states, which in doped crystals missed measurements by more, nearly always falling short, and sometimes had the wrong sign.", "The highest power factor is sought among the dopings of 10¹⁷ to 10²¹ per cm³ that give the coefficient the carriers' own sign, and leave the Fermi level within 0.5 eV of the gap.", "Doping only moves the Fermi level in the static crystal's bands, which is crude at 10²¹ per cm³. Phonon drag and polarons are left out, and whether the crystal can be so doped or so heated isn't calculated.", "The remaining notes are on the crystal's structure and ground state.", "A real form can lie above another if it is made at high pressure or temperature. DFT can also misrank two forms, as r²SCAN puts rutile above anatase, and hcp Co above bcc.", "The gap in r²SCAN is typically 20 to 30% too narrow, by our tests."], "caution": "Some of these results are doubtful; see the notes after them.", "structure": {"origin_choice": 2, "cell": {"a": 8.061}, "sites": [["Mg", "16c", 0, 0, 0], ["Si", "8b", 0.375, 0.375, 0.375], ["O", "32e", 0.2558, 0.2558, 0.2558]], "relaxed_in": "r²SCAN", "starting_structure": "a calculated one from the Materials Project"}, "values": {"net_doping_per_cm3": [1e+18, 1e+19, 1e+20, 1e+21], "seebeck_coefficient_microvolt_per_K": {"300 K": [-375, -187, -55, null], "600 K": [-465, -270, -104, null], "900 K": [-518, -322, -143, null]}, "seebeck_coefficient_with_scattering_by_density_of_states_microvolt_per_K": {"300 K": [-326, -146, -35, null], "600 K": [-416, -225, -71, null], "900 K": [-469, -274, -103, null]}, "conductivity_over_relaxation_time_1e18_per_ohm_m_s": {"300 K": [0.07, 0.7, 6.6, null], "600 K": [0.068, 0.68, 6.6, null], "900 K": [0.067, 0.67, 6.5, null]}, "fermi_level_above_the_conduction_band_bottom_eV": {"300 K": [-0.05, 0.03, 0.19, null], "600 K": [-0.15, -0.02, 0.18, null], "900 K": [-0.27, -0.09, 0.16, null]}, "conductivity_mass_in_electron_masses": {"300 K": [0.4, 0.41, 0.42, null], "600 K": [0.41, 0.41, 0.43, null], "900 K": [0.42, 0.42, 0.44, null]}, "seebeck_mass_in_electron_masses": {"300 K": [0.4, 0.4, 0.4, null], "600 K": [0.4, 0.4, 0.41, null], "900 K": [0.4, 0.4, 0.41, null]}, "highest_power_factor_over_relaxation_time_1e10_W_per_m_K2_s": {"300 K": 2.6, "600 K": 7.3, "900 K": 13}, "doping_at_that_power_factor_per_cm3": {"300 K": 2e+19, "600 K": 6e+19, "900 K": 1e+20}, "seebeck_coefficient_at_that_power_factor_microvolt_per_K": {"300 K": -130, "600 K": -132, "900 K": -135}, "gap_of_these_bands_eV": 6.98}, "ground_state": {"method": "r²SCAN", "program": "dft", "energy_above_hull_meV_per_atom": 55, "magnetic_order": "none"}, "notes_on_the_results": {"notes": ["The bands are r²SCAN's, corrected by a fit to HSE06's own levels at 47 k-points. Near the edges the fit misses a point that is left out of it by about 1 meV, on average.", "The bands have a gap of 6.98 eV, against a gap of 5.96 eV in r²SCAN with spin–orbit coupling.", "Within 0.3 eV of their bottom, the conduction bands have minima at Γ (one valley).", "A null Seebeck coefficient at one doping is where the Fermi level would lie over 0.5 eV beyond the gap, which wasn't calculated.", "The remaining notes are on the crystal's structure and ground state.", "The crystal lies 55 meV per atom above another structure of this formula, a measured one (COD 9014297) in space group Pnma."], "on_the_method": {"known_error": "In our only tests with gaps over 1 eV in r²SCAN, on three oxides and TiCoSb, whose gaps reach 2.2 eV, it fell short of all 14 measured coefficients, typically by a third."}}, "run_times": {"this_property": ["r²SCAN+SOC single point with band energies, 2 runs (14 atoms, 4×4×4 k-mesh): 7 s (bands at 20 k-points) and 10 s (bands at 85 k-points) on 16 vCPUs (AMD EPYC).", "r²SCAN+SOC single point with band energies, 2 runs (14 atoms, 4×4×4 k-mesh): 8 s (bands at 4 k-points) and 13 s (bands at 10 k-points) on 4 vCPUs (AMD EPYC).", "Gaussian-process model of a hybrid's correction to the bands, 3 runs: 1 to 2 s each on 4 vCPUs (AMD EPYC), summing to 4 s.", "HSE06+SOC single point with band energies, 2 runs (14 atoms, 3×3×3 k-mesh, light settings): 63 s (bands at 24 k-points) and 69 s (bands at 19 k-points) on 16 vCPUs (AMD EPYC).", "BoltzTraP2, band interpolation and Boltzmann transport (14 atoms, 12 bands, 87 irreducible k-points): 7 s on 4 vCPUs (AMD EPYC).", "BoltzTraP2, band interpolation and search for valleys (14 atoms, 12 bands, 87 irreducible k-points): 3 s on 4 vCPUs (AMD EPYC).", "Together these used 42 vCPU-minutes."]}}